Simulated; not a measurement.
{"formula": "Ba2Gd2O5", "space_group": "P4mm", "property": "altermagnetism and spin splitting", "method": {"name": "r²SCAN", "program": "dft", "known_error": "Its classing of a given order agreed with a second analysis for all 137 antiferromagnets in our tests, so it is as sure as the calculated order and structure."}, "notes": ["The remaining notes are on the crystal's structure and ground state.", "The gap in r²SCAN is typically 20 to 30% too narrow, by our tests.", "r²SCAN can choose the wrong magnetic order, or give one to a crystal that really has none."], "caution": "The crystal's structure or ground state is in some doubt; see the notes after the results.", "structure": {"cell": {"a": 4.452, "c": 8.591}, "sites": [["Ba", "1a", 0, 0, 0], ["Ba", "1a", 0, 0, 0.4594], ["Gd", "1b", 0.5, 0.5, 0.1974], ["Gd", "1b", 0.5, 0.5, 0.6958], ["O", "1b", 0.5, 0.5, 0.9467], ["O", "2c", 0.5, 0, 0.2131], ["O", "2c", 0.5, 0, 0.6284]], "relaxed_in": "r²SCAN", "starting_structure": "a calculated one from the Alexandria database"}, "values": {"is_altermagnet": false, "largest_spin_moment_within_a_sphere_μB": 6.8}, "ground_state": {"method": "r²SCAN", "program": "dft", "energy_above_hull_meV_per_atom": 105, "magnetic_order": "antiferromagnetic"}, "notes_on_the_results": {"notes": ["In the calculated order, spins are opposed in all of the Gd1–Gd2 pairs at 4.28 Å and in all at 4.31 Å. An element's sites are numbered as they come in the structure. The real crystal's pattern can be another.", "It isn't an altermagnet, since a translation takes one spin's atoms to the other's, which makes the two spins' bands the same at every k-point. None of the orders that were searched is one.", "The remaining notes are on the crystal's structure and ground state.", "Another structure of this formula, one built by analogy in space group Pbam, lies 55 meV per atom below the crystal."]}}